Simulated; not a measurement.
{"formula": "NaPdBr5", "space_group": "C2/c", "property": "relaxed structure and formation energy", "method": {"name": "r²SCAN+rVV10", "program": "dft"}, "notes": ["The hull is built from a list of measured and predicted phases of these elements, in the same method. Most of those were relaxed by a learned potential and then loosely by DFT, which in a few left the potential's cell as it was.", "In our tests the cohesive energies of 22 transition metals missed by 0.4 eV per atom on average, and a compound carries its elements' errors in proportion.", "A label such as Br1 counts that element's sites, in the structure's order.", "The formation energy is relative to bcc Na, fcc Pd (ferromagnetic in r²SCAN+rVV10, unlike the real metal; the moments lower that metal by about 10 meV per Pd atom) and solid Br₂.", "Our list of phases has no other structure of this formula, so none was compared."], "caution": "Some of these results are doubtful; see the notes after them.", "values": {"formation_energy_eV_per_atom": -0.663, "energy_above_hull_meV_per_atom": 62, "cohesive_energy_eV_per_atom": 2.52, "band_gap_eV": 0.06, "gap_is_direct": false, "least_direct_gap_eV": 0.09, "density_g_per_cm3": 4.58, "volume_Å3_per_atom": 27.41, "magnetic_order": "none", "dimensions_of_bonding": 3, "is_polar": false, "nearest_neighbours_Å": {"Pd–Br": 2.48, "Na–Br": 2.91}, "neighbours": {"Na": "9 Br (5 at 2.91 to 3.14 and 4 at 3.70 to 3.74 Å)", "Pd": "6 Br (2 at 2.48 and 4 at 2.49 Å) [PdBr₆ octahedron, angles 81 to 99°]", "Br1": "2 Pd at 2.49 Å (126° apart) and 1 Na at 3.14 Å", "Br2": "1 Pd at 2.48 Å and 2 Na at 2.98 and 3.70 Å", "Br3": "1 Pd at 2.49 Å and 2 Na at 2.91 and 3.74 Å"}, "lowest_mixture_of_other_formulas": [{"formula": "Na2PdBr6", "space_group": "P2_1/c", "share_of_atoms": 0.643, "formation_energy_eV_per_atom": -0.973, "structure_is_from": "OQMD"}, {"formula": "PdBr3", "space_group": "C2/c", "share_of_atoms": 0.286, "formation_energy_eV_per_atom": -0.351, "structure_is_by_analogy": true}, {"formula": "Br2", "share_of_atoms": 0.071}], "energy_above_that_mixture_meV_per_atom": 62}, "structure": {"cell": {"a": 8.222, "b": 11.351, "c": 8.904, "beta": 112.56}, "sites": [["Na", "4e", 0, 0.3758, 0.25], ["Pd", "4a", 0, 0, 0], ["Br", "4e", 0, 0.099, 0.25], ["Br", "8f", 0.121, 0.1934, 0.6211], ["Br", "8f", 0.1966, 0.4249, 0.9393]], "relaxed_in": "r²SCAN+rVV10", "before_relaxation": {"source": "a calculated one from the Alexandria database", "space_group": "C2/c", "cell": {"a": 8.755, "b": 11.967, "c": 9.145, "beta": 117.6}, "sites": [["Na", "4e", 0, 0.3617, 0.25], ["Pd", "4a", 0, 0, 0], ["Br", "4e", 0, 0.0927, 0.25], ["Br", "8f", 0.1139, 0.1894, 0.618], ["Br", "8f", 0.1971, 0.4327, 0.9093]]}}, "notes_on_the_results": {"notes": ["DFT reaches this structure both by itself and after a learned potential has taken the relaxation's first steps. No distortion of lower symmetry was looked for, except any that an order of spins or orbitals brings, so the crystal may be unstable against one.", "With a gap as narrow as this crystal's, r²SCAN+rVV10 can put the wrong valley lowest, as it does in Ge.", "Through its 9 Br, Na shares edges with 4 Na and 4 Pd, and corners with 2 Pd. Through its 6 Br, Pd shares edges with 4 Na, and corners with 2 Na and 2 Pd (Pd–Br–Pd 126°).", "No lower state came from starting with parallel or opposed spins.", "The band gap is indirect, from Γ to the zone-boundary point k = (0, 1, 0). The least direct gap lies at the zone-boundary point k = (0, 1, 0). Here k is in the reciprocal axes of the conventional cell.", "In r²SCAN+rVV10, a gap as narrow as this crystal's is often half the real one, or less."], "on_the_method": {"known_error": "On compounds with a large volume per atom in our tests, it missed measured formation enthalpies by 0.06 eV per atom and volumes by 1.7% on average. Its competing phases and elements may have used any of our builds. Put on one zero, their energies agreed within 0.13 meV per atom in nine of ten, but about one magnetic run in fifty ended in another state."}}, "run_times": {"relaxation_and_ground_state": ["The learned potential PET-MAD, first guess at the structure, which DFT may not use (14 atoms): 10 s on 4 vCPUs (AMD EPYC).", "r²SCAN+rVV10 single point, 4 runs (14 atoms): from 13 s (48 k-points, light settings) to 25 s (24 k-points, spin-polarised) on 4 vCPUs (Intel Xeon), summing to 78 s.", "r²SCAN+rVV10 single point, 8 runs: from 5 s (14 atoms, 48 k-points, spin-polarised, light settings) to 29 s (14 atoms, 294 k-points) on 16 vCPUs, summing to 1.9 min.", "r²SCAN+rVV10 relaxation, 4 runs (14 atoms): from 6 s (45 k-points, 2 steps) to 36 s (100 k-points, 9 steps) on 16 vCPUs (Intel Xeon), summing to 71 s.", "r²SCAN+rVV10 single point with band energies, 2 runs (14 atoms, 120 k-points): 18 s (bands at 54 k-points) and 36 s (bands at 175 k-points) on 16 vCPUs (Intel Xeon).", "Together these used 70 vCPU-minutes."]}}